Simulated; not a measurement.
{"formula": "Ag2PdO2", "space_group": "Immm", "property": "electronic permittivity and Born charges", "method": {"name": "HSE06 perturbation theory, with the ions held, on the structure from r²SCAN", "program": "dft", "known_error": "In our tests of HSE06 on 19 crystals without moments, the electronic permittivity was typically 2% from the measured one, and at worst 35% too low."}, "notes": ["Those differ slightly, which adds to the error of any difference between the runs, and can by itself fail a check.", "The indices and the reflectance, at normal incidence, hold well below the gap and above the vibrations, and the polarisability is by Clausius and Mossotti's relation. A single permittivity is a mean over directions, and the single index and the reflectance follow from the mean electronic permittivity. The principal indices are listed lowest first, and the birefringence is their spread.", "Tensors have x along a and y in the plane of a and b, and a Born tensor is that of the atom at its site's listed position, with a row for each direction of the field.", "The structure's stability wasn't tested in HSE06.", "The remaining notes are on the crystal's structure and ground state.", "r²SCAN puts Cu's and Ag's filled d levels too high, so such a compound's gap is typically 0.8 to 1.5 eV too narrow, and can close."], "caution": "Some of these results are doubtful; see the notes after them.", "values": {"electronic_permittivity": 7.61, "refractive_index": 2.76, "principal_refractive_indices": [2.649, 2.72, 2.9], "birefringence": 0.251, "reflectance_below_the_gap": 0.219, "electronic_polarisability_Å3_per_formula_unit": 11.2, "electronic_permittivity_tensor": [[8.41, 0, 0], [0, 7.4, 0], [0, 0, 7.02]], "born_charges_e": [{"site": "Ag", "mean": 1.32, "tensor": [[0.95, 0, 0], [0, 1.7, 0], [0, 0, 1.3]]}, {"site": "Pd", "mean": 1.55, "tensor": [[3.91, 0, 0], [0, -1.02, 0], [0, 0, 1.77]]}, {"site": "O", "mean": -2.1, "tensor": [[-2.9, 0, 0], [0, -1.19, 0], [0, 0, -2.19]]}]}, "structure": {"cell": {"a": 3.01, "b": 4.554, "c": 9.938}, "sites": [["Ag", "4i", 0, 0, 0.3576], ["Pd", "2a", 0, 0, 0], ["O", "4j", 0.5, 0, 0.1392]], "relaxed_in": "r²SCAN", "starting_structure": "a measured one from the Crystallography Open Database"}, "ground_state": {"method": "r²SCAN", "program": "dft", "energy_above_hull_meV_per_atom": 33, "magnetic_order": "none"}, "notes_on_the_results": {"notes": ["The field's k-mesh was a little too coarse. So HSE06's response is corrected by two thirds of the change that r²SCAN shows from that mesh to a converged one, since HSE06's electronic permittivity changed by about that share in our tests. Uncorrected, the mean electronic permittivity is 7.41.", "Where the gap without exact exchange is narrow or closed, as it is here, HSE06's electronic permittivity can be far off."]}, "run_times": {"this_property": ["HSE06 single point (5 atoms, 128 k-points): 9 s on 16 vCPUs (AMD EPYC).", "HSE06 DFPT permittivity and Born charges with their ground state (5 atoms, 128 k-points): 5.6 min on 16 vCPUs (AMD EPYC).", "r²SCAN DFPT permittivity and Born charges with their ground state (5 atoms, 128 k-points): 79 s on 4 vCPUs (AMD EPYC).", "r²SCAN DFPT permittivity and Born charges with their ground state (5 atoms, 320 k-points, further k-points of its own for the field's response): 26 s on 16 vCPUs (AMD EPYC).", "Together these used 1.7 vCPU-hours."]}}